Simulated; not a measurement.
{"material": "AgMg(110) on N-ended Ta₂N(11−21) (ε-Fe₂N structure)", "family": "metal films on conducting carbides and nitrides", "design": {"metal": "AgMg(110)", "substrate": "Ta2N(11-21):N"}, "interface": "AgMg(110) on N-ended Ta₂N(11−21) (ε-Fe₂N structure)", "metal_structure": "caesium chloride", "model": "A clean film on a clean face, at 0 K. It is strained to a common cell with at least six of its atoms to a layer, and never to a smaller one or a multiple of that, even where the two lattices match, so it usually meets the face at many different sites. The work of adhesion is the work to part them, or twice the metal's surface energy if that is less. The contact angle follows from it by the Young–Dupré equation.", "method": "r²SCAN+rVV10 with PAW at 450 eV, in the DFT code. The learned potential PET-MAD searched for the face's reconstruction and the film's placing, and DFT relaxed the lowest that it found, with the ceramic's lower half held and the film's outer layers rigid. There is no dipole correction. Each material's crystal and surface energy, and an insulator's band edges, were calculated once beforehand, and aren't among this design's timed runs.", "check_against_measurements": {"summary": "The work of adhesion was compared with published wetting, mostly read at second hand (Samsonov 1980, Xiao 1996, Nicholas 1998, Frage 2002, and others). Nearly all is of liquid drops, whose works were divided by 0.78, the median ratio of the liquids' measured tensions to the calculated surface energies. Only six pairs on these crystals were scored, too few for a verdict. Changes between Ag, Cu, Co and Ni on TiN were 0.89 J/m² off, against 1.68 for predicting none. The one change of substrate was 2.7 J/m² off, against a single doubtful angle for Co on ZrN, so the least change is supported only for a change of metal. On TiN and TiC, Ag, Cu, Co and Sn came out 0.5 to 1.2 J/m² too high. Pairs that reacted in the laboratory or were disputed were left out, though some are allowed here, such as Co on TiC. The angle was not scored, and the height is unchecked. Those six are all on the rock salt structure. Two that were found later, Cu on Mo₂C and Ag on Ti₂SnC, were missed by 0.1 and 0.2 J/m². The second was calculated to wet fully, so its value is just twice silver's surface energy. The other structures are unchecked, as are films of Sb, Bi and compounds.", "properties": {"work of adhesion": {"bar": "missed, with an error in a change of 1.30 J/m² where at most 0.45 was allowed, on 4 independent changes where 8 were needed", "least_change_taken_as_resolved": "1.5 J/m²"}}}, "warnings": ["This face's ending names its highest atoms, or an ionic crystal's highest cation, which needn't make up its whole outer plane.", "The film is perfectly ordered, and none of its elements is let gather at a face. Its contact angle is only formal.", "To fit the cell, the film is strained by over 7% in one direction, far more than a thick film would hold. The work to part is that strained film's, while the metal's surface energy, which sets the contact angle and caps the work of adhesion, is the unstrained one."], "work_of_adhesion_J_per_m2": 1.57, "work_to_part_J_per_m2": 1.57, "work_to_part_before_sides_relax_J_per_m2": 1.9, "work_to_part_by_PET_MAD_J_per_m2": 1.35, "contact_angle_degrees": 64, "metal_surface_energy_J_per_m2": 1.09, "ceramic_surface_energy_mean_of_both_faces_J_per_m2": 2.89, "first_layer_above_highest_ceramic_atom_angstrom": 1.75, "first_layer_to_nearest_ceramic_atom": {"Ag–Ta": {"least_angstrom": 2.91, "mean_angstrom": 3.07}, "Ag–N": {"least_angstrom": 2.51, "mean_angstrom": 2.79}, "Mg–Ta": {"least_angstrom": 2.96, "mean_angstrom": 3.03}, "Mg–N": {"least_angstrom": 2.03, "mean_angstrom": 2.43}}, "in_the_top_angstrom_of_a_cell_of_the_bare_face": "4 N and 3 Ta", "area_angstrom2": 102.1, "film_principal_strains": [0.0487, -0.09], "angle_as_laid_between_film_shortest_in_plane_bond_and_face_shortest_repeat_degrees": 10.7, "k_mesh": [3, 2, 1], "crystals": ["Ta₂N is indexed in P-31m, with a = 5.279 Å, c = 4.921 Å, as DFT relaxed it. It started from the Materials Project's entry mp-1079438, which PET-MAD relaxed first.", "AgMg is indexed in Pm-3m, with a = 3.288 Å, as DFT relaxed it. It started from the Crystallography Open Database's entry 1509456, which PET-MAD relaxed first."], "structure_relaxed_by_PET_MAD": {"cell_angstrom": [[-5.792, 7.075, 0.0], [-8.641, -7.075, 0.0], [0.0, 0.0, 27.955]], "elements": ["Ta", "Ta", "Ta", "Ta", "Ta", "Ta", "N", "N", "Ta", "Ta", "Ta", "Ta", "Ta", "Ta", "N", "N", "N", "N", "Ta", "Ta", "Ta", "Ta", "Ta", "Ta", "N", "N", "Ta", "Ta", "Ta", "Ta", "Ta", "Ta", "N", "N", "N", "N", "Ta", "Ta", "Ta", "Ta", "Ta", "Ta", "N", "N", "Ta", "Ta", "Ta", "Ta", "Ta", "Ta", "N", "N", "N", "N", "Ta", "Ta", "Ta", "Ta", "Ta", "Ta", "N", "N", "Ta", "Ta", "Ta", "Ta", "Ta", "Ta", "N", "N", "N", "N", "Mg", "Mg", "Mg", "Mg", "Mg", "Mg", "Mg", "Ag", "Ag", "Ag", "Ag", "Ag", "Ag", "Ag", "Mg", "Mg", "Mg", "Mg", "Mg", "Mg", "Mg", "Ag", "Ag", "Ag", "Ag", "Ag", "Ag", "Ag", "Mg", "Mg", "Mg", "Mg", "Mg", "Mg", "Mg", "Ag", "Ag", "Ag", "Ag", "Ag", "Ag", "Ag", "Mg", "Mg", "Mg", "Mg", "Mg", "Mg", "Mg", "Ag", "Ag", "Ag", "Ag", "Ag", "Ag", "Ag"], "positions_angstrom": [[-10.752, -2.985, 5.674], [-9.327, 4.09, 5.674], [-12.839, -0.51, 5.656], [-5.622, -0.51, 5.656], [-8.921, -5.29, 5.663], [-7.496, 1.785, 5.663], [-5.354, 1.575, 5.519], [-6.779, -5.5, 5.519], [-5.172, 3.654, 5.948], [-6.596, -3.421, 5.948], [-3.223, 1.327, 5.938], [-10.44, 1.327, 5.938], [-8.438, -1.02, 5.875], [-7.014, 6.055, 5.875], [-8.677, -3.132, 5.5], [-7.253, 3.943, 5.5], [-12.303, -2.165, 6.831], [-5.086, -2.165, 6.831], [-5.487, 1.43, 7.822], [-6.912, -5.645, 7.822], [-8.816, -3.296, 7.852], [-7.391, 3.779, 7.852], [-10.763, -0.922, 7.803], [-3.546, -0.922, 7.803], [-8.65, -1.154, 7.96], [-1.434, -1.154, 7.96], [-1.248, 0.986, 8.215], [-8.465, 0.986, 8.215], [-5.119, 5.686, 8.199], [-6.543, -1.389, 8.199], [-3.157, 3.332, 8.212], [-4.582, -3.743, 8.212], [-12.25, -0.181, 9.187], [-5.033, -0.181, 9.187], [-8.388, -4.898, 9.187], [-6.963, 2.177, 9.187], [-8.778, -1.297, 10.136], [-1.581, -1.277, 10.153], [-3.57, 1.083, 10.171], [-10.785, 1.088, 10.181], [-5.513, 3.402, 10.178], [-6.927, -3.692, 10.2], [-3.374, 3.188, 10.363], [-4.801, -3.891, 10.418], [-11.753, -1.791, 10.512], [-4.557, -1.793, 10.514], [-9.876, -4.21, 10.599], [-8.462, 2.886, 10.608], [-6.543, 0.532, 10.503], [-13.763, 0.515, 10.533], [-8.189, -2.921, 13.718], [-6.828, 4.207, 13.633], [-10.222, -0.513, 11.486], [-3.014, -0.478, 11.505], [-3.551, 3.01, 12.491], [-10.755, 2.964, 12.612], [-5.476, 5.324, 12.632], [-6.881, -1.721, 12.682], [-1.538, 0.678, 12.545], [-8.706, 0.583, 12.498], [-6.614, 0.39, 12.618], [-13.853, 0.349, 12.744], [-6.378, 2.486, 12.765], [-7.781, -4.636, 12.757], [-4.554, 0.168, 12.872], [-11.739, 0.082, 12.899], [-9.822, -2.238, 12.753], [-8.495, 4.897, 12.788], [-3.1, 1.438, 13.66], [-10.231, 1.313, 13.626], [-12.005, -2.015, 12.719], [-4.83, -1.973, 12.691], [-18.412, 2.164, 15.4], [-14.368, 0.296, 15.11], [-25.288, -1.631, 15.479], [-19.871, -0.76, 15.609], [-16.05, -2.897, 15.56], [-21.464, -3.576, 15.412], [-23.656, 1.49, 15.392], [-21.007, 1.586, 15.656], [-17.146, -0.421, 15.377], [-19.211, 4.847, 15.636], [-22.58, -0.991, 15.477], [-18.738, -3.09, 15.557], [-15.656, 2.79, 15.256], [-20.524, -6.162, 15.693], [-20.091, 3.316, 17.869], [-16.356, 1.282, 17.724], [-12.638, -0.693, 17.872], [-21.75, 0.265, 17.912], [-17.958, -1.705, 17.862], [-23.407, -2.689, 17.791], [-19.655, -4.69, 17.866], [-19.035, 0.812, 17.812], [-15.277, -1.184, 17.661], [-17.415, 3.765, 17.646], [-20.708, -2.233, 17.789], [-16.977, -4.283, 17.794], [-22.362, -5.197, 17.673], [-24.413, -0.124, 17.728], [-18.224, 2.327, 20.13], [-14.507, 0.306, 20.13], [-25.223, -1.715, 20.13], [-19.865, -0.705, 20.13], [-16.148, -2.726, 20.13], [-21.507, -3.737, 20.13], [-23.582, 1.317, 20.13], [-20.903, 1.822, 20.131], [-17.186, -0.199, 20.131], [-19.262, 4.854, 20.131], [-22.544, -1.21, 20.131], [-18.828, -3.231, 20.131], [-15.545, 2.833, 20.131], [-20.469, -6.263, 20.131], [-20.082, 3.338, 22.455], [-16.365, 1.317, 22.455], [-12.648, -0.705, 22.455], [-21.724, 0.306, 22.455], [-18.007, -1.715, 22.455], [-23.365, -2.726, 22.455], [-19.648, -4.747, 22.455], [-19.044, 0.811, 22.455], [-15.328, -1.21, 22.455], [-17.403, 3.843, 22.455], [-20.686, -2.221, 22.455], [-16.969, -4.242, 22.455], [-22.327, -5.253, 22.455], [-24.403, -0.199, 22.455]]}, "structure_relaxed_by_DFT": {"cell_angstrom": [[-5.792, 7.075, 0.0], [-8.641, -7.075, 0.0], [0.0, 0.0, 27.955]], "elements": ["Ta", "Ta", "Ta", "Ta", "Ta", "Ta", "N", "N", "Ta", "Ta", "Ta", "Ta", "Ta", "Ta", "N", "N", "N", "N", "Ta", "Ta", "Ta", "Ta", "Ta", "Ta", "N", "N", "Ta", "Ta", "Ta", "Ta", "Ta", "Ta", "N", "N", "N", "N", "Ta", "Ta", "Ta", "Ta", "Ta", "Ta", "N", "N", "Ta", "Ta", "Ta", "Ta", "Ta", "Ta", "N", "N", "N", "N", "Ta", "Ta", "Ta", "Ta", "Ta", "Ta", "N", "N", "Ta", "Ta", "Ta", "Ta", "Ta", "Ta", "N", "N", "N", "N", "Mg", "Mg", "Mg", "Mg", "Mg", "Mg", "Mg", "Ag", "Ag", "Ag", "Ag", "Ag", "Ag", "Ag", "Mg", "Mg", "Mg", "Mg", "Mg", "Mg", "Mg", "Ag", "Ag", "Ag", "Ag", "Ag", "Ag", "Ag", "Mg", "Mg", "Mg", "Mg", "Mg", "Mg", "Mg", "Ag", "Ag", "Ag", "Ag", "Ag", "Ag", "Ag", "Mg", "Mg", "Mg", "Mg", "Mg", "Mg", "Mg", "Ag", "Ag", "Ag", "Ag", "Ag", "Ag", "Ag"], "positions_angstrom": [[-10.752, -2.985, 5.674], [-9.327, 4.09, 5.674], [-12.839, -0.51, 5.656], [-5.622, -0.51, 5.656], [-8.921, -5.29, 5.663], [-7.496, 1.785, 5.663], [-5.354, 1.575, 5.519], [-6.779, -5.5, 5.519], [-5.172, 3.654, 5.948], [-6.596, -3.421, 5.948], [-3.223, 1.327, 5.938], [-10.44, 1.327, 5.938], [-8.438, -1.02, 5.875], [-7.014, 6.055, 5.875], [-8.677, -3.132, 5.5], [-7.253, 3.943, 5.5], [-12.303, -2.165, 6.831], [-5.086, -2.165, 6.831], [-5.487, 1.43, 7.822], [-6.912, -5.645, 7.822], [-8.816, -3.296, 7.852], [-7.391, 3.779, 7.852], [-10.763, -0.922, 7.803], [-3.546, -0.922, 7.803], [-8.65, -1.154, 7.96], [-1.434, -1.154, 7.96], [-1.248, 0.986, 8.215], [-8.465, 0.986, 8.215], [-5.119, 5.686, 8.199], [-6.543, -1.389, 8.199], [-3.157, 3.332, 8.212], [-4.582, -3.743, 8.212], [-12.25, -0.181, 9.187], [-5.033, -0.181, 9.187], [-8.388, -4.898, 9.187], [-6.963, 2.177, 9.187], [-8.79, -1.298, 10.131], [-1.589, -1.292, 10.144], [-3.549, 1.075, 10.159], [-10.771, 1.077, 10.175], [-5.498, 3.402, 10.173], [-6.914, -3.683, 10.195], [-3.374, 3.193, 10.386], [-4.803, -3.891, 10.443], [-11.755, -1.777, 10.517], [-4.547, -1.783, 10.519], [-9.883, -4.188, 10.569], [-8.467, 2.897, 10.574], [-6.529, 0.542, 10.51], [-13.753, 0.535, 10.537], [-8.145, -2.862, 13.693], [-6.808, 4.264, 13.627], [-10.21, -0.509, 11.482], [-3.014, -0.471, 11.491], [-3.522, 3.046, 12.509], [-10.721, 2.985, 12.626], [-5.467, 5.364, 12.627], [-6.856, -1.688, 12.672], [-1.556, 0.7, 12.528], [-8.737, 0.631, 12.474], [-6.63, 0.402, 12.625], [-13.853, 0.36, 12.73], [-6.422, 2.518, 12.754], [-7.826, -4.615, 12.737], [-4.578, 0.193, 12.837], [-11.752, 0.13, 12.862], [-9.807, -2.259, 12.736], [-8.478, 4.906, 12.763], [-3.131, 1.438, 13.635], [-10.222, 1.318, 13.65], [-12.01, -1.956, 12.676], [-4.812, -1.941, 12.656], [-18.394, 2.185, 15.401], [-14.424, 0.33, 15.159], [-25.319, -1.668, 15.435], [-19.907, -0.768, 15.544], [-16.088, -2.868, 15.554], [-21.47, -3.587, 15.396], [-23.674, 1.462, 15.433], [-21.014, 1.611, 15.568], [-17.182, -0.392, 15.323], [-19.242, 4.86, 15.604], [-22.617, -1.007, 15.382], [-18.741, -3.1, 15.464], [-15.656, 2.794, 15.231], [-20.554, -6.185, 15.671], [-20.1, 3.306, 17.827], [-16.36, 1.286, 17.674], [-12.668, -0.698, 17.84], [-21.786, 0.262, 17.837], [-17.988, -1.705, 17.804], [-23.429, -2.69, 17.731], [-19.645, -4.678, 17.824], [-19.053, 0.79, 17.794], [-15.309, -1.199, 17.688], [-17.432, 3.774, 17.668], [-20.727, -2.22, 17.791], [-16.974, -4.264, 17.817], [-22.352, -5.186, 17.706], [-24.45, -0.149, 17.711], [-18.24, 2.329, 20.105], [-14.523, 0.308, 20.105], [-25.24, -1.713, 20.105], [-19.882, -0.703, 20.105], [-16.165, -2.724, 20.105], [-21.523, -3.735, 20.105], [-23.598, 1.319, 20.105], [-20.919, 1.824, 20.105], [-17.202, -0.197, 20.105], [-19.278, 4.856, 20.105], [-22.561, -1.208, 20.105], [-18.844, -3.229, 20.105], [-15.561, 2.835, 20.105], [-20.485, -6.261, 20.105], [-20.098, 3.34, 22.43], [-16.382, 1.319, 22.43], [-12.665, -0.703, 22.43], [-21.74, 0.308, 22.43], [-18.023, -1.713, 22.43], [-23.381, -2.724, 22.43], [-19.664, -4.745, 22.43], [-19.061, 0.813, 22.43], [-15.344, -1.208, 22.43], [-17.419, 3.845, 22.43], [-20.702, -2.219, 22.43], [-16.985, -4.24, 22.43], [-22.344, -5.251, 22.43], [-24.419, -0.197, 22.43]]}, "run_times": ["search of a film's placings with PET-MAD (128 atoms): 86 s on 16 vCPUs (AMD EPYC).", "r²SCAN+rVV10 relaxation of a slab, 5 runs (56 to 128 atoms): 25 to 378 s each on 16 vCPUs (AMD EPYC, Intel Xeon)."]}